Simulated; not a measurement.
{"formula": "KAgPuBr6", "space_group": "P-31c", "property": "orbital make-up of the electronic states", "method": {"name": "r²SCAN+U (U = 1 eV on Pu), with Löwdin's projections of the states", "program": "dft", "known_error": "We haven't tested it with a U on an f shell, and without a U another choice of orbitals often changes a share by 10 to 60% of itself, and typically moves a centre by 0.1 eV, or by 0.3 for an early metal's d and 0.7 for a metal's p."}, "notes": ["The DFT code projects the states on free atoms' orbitals, made orthogonal by Löwdin's method, and our own script averages over energy, so counts and shares are approximate.", "A shell's centre is the mean energy of the middle 80% of its filled states, over all its element's atoms, and its marks are the means around their 10% and 90% points. Its count includes its share of the bonds, so a formally empty shell has one too.", "Energies are from the valence-band top, and states are counted down to −12 eV, or −17 for K 3p, Pu 6d and Br 4p. A shell may have gaps between its marks, so its centre is a mean and needn't be a level. Weight in a distant band can pull a mark far out, and the centre too.", "The U lowers the filled states of the shell that it acts on and raises the empty ones, so these figures depend on its size.", "In reality the 5f states of Pu are much changed by spin–orbit coupling and by correlation, which are left out, so their figures are only a rough guide.", "The shares of the highest filled and the lowest empty state are means over any states that are degenerate with them. Those within 0.3 eV can differ, since a flatter band nearby can outweigh that state.", "The rest of the states lies in shells that aren't named, such as most elements' outer s, or in no orbital, as between the atoms. Most metals' empty p shells aren't projected on, so their neighbours' counts and shares take in part of that weight.", "The d shell of Pu is wide enough to take in part of the neighbours' states, so its weight in the filled states can be too high.", "These states are calculated without spin–orbit coupling, which would split Br 4p, and could mix or swap the make-up of the band edges.", "The remaining notes are on the crystal's structure and ground state.", "The ground state's two gaps alone don't show whether spin–orbit coupling has inverted the bands.", "r²SCAN+U can choose the wrong magnetic order, or give one to a crystal that really has none."], "caution": "The crystal's structure or ground state is in some doubt; see the notes after the results.", "values": {"filled_shells": {"K 3p": {"electrons_per_atom": 6.0, "centre_eV": -12.65, "lower_mark_eV": -12.7, "upper_mark_eV": -12.6}, "Ag 4d": {"electrons_per_atom": 9.9, "centre_eV": -1.87, "lower_mark_eV": -3.0, "upper_mark_eV": -0.3}, "Pu 6d": {"electrons_per_atom": 2.2, "centre_eV": null, "lower_mark_eV": null, "upper_mark_eV": -1.7}, "Pu 5f": {"electrons_per_atom": 4.9, "centre_eV": -2.41, "lower_mark_eV": -3.0, "upper_mark_eV": -1.1}, "Br 4p": {"electrons_per_atom": 5.4, "centre_eV": -1.97, "lower_mark_eV": -3.1, "upper_mark_eV": -0.7}}, "shares_within_0.3_eV_of_the_valence_band_top_percent": {"Br 4p": 58, "Ag 4d": 38, "Pu 5f": 2, "Pu 6d": 1, "the rest": 1}, "shares_within_0.3_eV_of_the_conduction_band_bottom_percent": {"Pu 5f": 80, "Br 4p": 17, "Ag 4d": 1, "the rest": 2}, "shares_of_the_highest_filled_state_percent": {"Br 4p": 60, "Ag 4d": 37, "Pu 5f": 2, "the rest": 1}, "shares_of_the_lowest_empty_state_percent": {"Pu 5f": 92, "Br 4p": 6, "the rest": 2}, "other_spins_edge_below_the_valence_band_top_eV": 0.09, "other_spins_edge_above_the_conduction_band_bottom_eV": 1.26, "top_and_bottom_have_opposite_spins": false}, "structure": {"cell": {"a": 7.247, "c": 14.38}, "sites": [["K", "2b", 0, 0, 0], ["Ag", "2c", "1/3", "2/3", 0.25], ["Pu", "2d", "2/3", "1/3", 0.25], ["Br", "12i", 0.0106, 0.3661, 0.6379]], "relaxed_in": "r²SCAN+U (U = 1 eV on Pu)", "starting_structure": "a calculated one from the Alexandria database"}, "ground_state": {"method": "r²SCAN+U", "program": "dft", "energy_above_hull_meV_per_atom": 21, "magnetic_order": "ferromagnetic", "kind_of_order_is_decided_in_this_method": false}, "notes_on_the_results": {"notes": ["Part of Pu 6d lies far down, among the s bands, which pull its lower mark down to −14.2 eV, and can pull its centre too, which comes out at −4.75 eV, so neither is given as a value.", "The highest energy at which K 3p holds most of the states is −12.63 eV, and the next band begins 9.10 eV above that.", "The remaining notes are on the crystal's structure and ground state.", "The ground state's moments on plutonium are the spins alone, without the orbital moments that spin–orbit coupling brings. The real moments on plutonium, and their order, may be quite different, or they may vanish.", "The magnetic order is undecided, since the lowest states are too close to rank with confidence. The spins lie 7.2 Å or more apart and hardly couple, so they would be paramagnetic at all but the lowest temperatures.", "An order of the f orbitals strains the crystal by up to 1.1% and shifts atoms by up to 0.06 Å, which is averaged out in the structure that is given.", "The electrons with a U may settle in several states, and this is the lowest that a search found in this cell. An order of f orbitals can distort a crystal far more here than it really does."]}, "run_times": {"this_property": ["r²SCAN+U single point with density of states (18 atoms, 75 k-points, 324-point k-mesh for the density of states, spin-polarised): 3.1 min on 16 vCPUs (Intel Xeon)."]}}